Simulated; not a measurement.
{"formula": "CsHgAsSe3", "space_group": "P2_1/c", "property": "effective masses", "method": {"name": "r²SCAN+rVV10 without spin–orbit coupling or phonons, as the bare bands' conductivity masses, averaged over each edge's carriers at 300 K", "program": "The DFT code and BoltzTraP2 26.3.1", "known_error": "In our tests against HSE06 with spin–orbit coupling, r²SCAN's mean masses were 8% off for the electrons of 12 semiconductors and 13% off for the holes of nine, which were mostly too light."}, "notes": ["A carrier's mass is the harmonic mean over directions.", "The distance to the next band is the least at one k-point, among the states within 0.1 eV of the edge.", "Spin–orbit coupling on its heavy atoms can change the masses markedly.", "Coordinates of k are in the reciprocal axes of the conventional cell.", "The remaining notes are on the crystal's structure and ground state.", "The gap in r²SCAN+rVV10 is typically 20 to 30% too narrow, by our tests."], "values": {"electron_mass_mₑ": 0.82, "electron_masses_by_direction_mₑ": {"at 9° from the normal to the ab plane": 0.39, "at 9° from a": 0.95, "along b": 15}, "electron_density_of_states_mass_mₑ": 1.9, "effective_density_of_conduction_states_at_300_K_per_cm3": 6.5e+19, "conduction_bottom_at": "zone-boundary point k = (0.5, 0, −0.5)", "distance_to_the_next_conduction_band_eV": 0.0, "hole_mass_mₑ": 2.1, "hole_masses_by_direction_mₑ": {"along b": 1.3, "at 13° from a": 2.0, "at 13° from the normal to the ab plane": 6.2}, "hole_density_of_states_mass_mₑ": 3.8, "effective_density_of_valence_states_at_300_K_per_cm3": 1.8e+20, "valence_top_at": "Γ", "distance_to_the_next_valence_band_eV": 0.0}, "structure": {"cell": {"a": 6.973, "b": 14.833, "c": 9.607, "beta": 129.58}, "sites": [["Cs", "4e", 0.051, 0.1893, 0.2037], ["Hg", "4e", 0.3532, 0.0398, 0.7507], ["As", "4e", 0.2413, 0.5492, 0.8503], ["Se", "4e", 0.1842, 0.0778, 0.9188], ["Se", "4e", 0.2613, 0.6147, 0.0874], ["Se", "4e", 0.4348, 0.6636, 0.8035]], "relaxed_in": "r²SCAN+rVV10", "starting_structure": "a measured one from the Crystallography Open Database"}, "ground_state": {"method": "r²SCAN+rVV10", "program": "dft", "energy_above_hull_meV_per_atom": 0, "magnetic_order": "none"}, "run_times": {"this_property": ["r²SCAN+rVV10 single point with band energies, 6 runs (24 atoms, 12 k-points): from 21 s (bands at 30 k-points) to 3.1 min (bands at 320 k-points) on 16 vCPUs (AMD EPYC), summing to 11 min.", "r²SCAN+rVV10 single point with band energies (24 atoms, 12 k-points, bands at 2 k-points): 23 s on 4 vCPUs (AMD EPYC).", "BoltzTraP2, band interpolation and Boltzmann transport (24 atoms, 11 bands, 700 irreducible k-points): 16 s on 4 vCPUs (AMD EPYC).", "Together these used 3.0 vCPU-hours."]}}